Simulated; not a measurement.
{"formula": "Y2BiSb", "space_group": "I4_1/amd", "property": "relaxed structure and formation energy", "method": {"name": "r²SCAN+rVV10", "program": "dft"}, "notes": ["A learned potential took the relaxation's first steps, and DFT finished it. No distortion of lower symmetry was looked for, except any that an order of spins or orbitals brings, so the crystal may be unstable against one.", "The values with spin–orbit coupling rest on a further run, with no atom moved. All the others leave it out.", "The hull is built from a list of measured and predicted phases of these elements, in the same method. Most of those were relaxed by a learned potential and then loosely by DFT, which in a few left the potential's cell as it was.", "In our tests the cohesive energies of 22 transition metals missed by 0.4 eV per atom on average, and a compound carries its elements' errors in proportion.", "Without spin–orbit coupling, which lowers free atoms of Tl, Pb, Bi and Po, the cohesive energy is too high.", "The states at the Fermi level are averaged over about 0.1 eV.", "The formation energy is relative to hcp Y (ferromagnetic in r²SCAN+rVV10, unlike the real metal; the moments lower that metal by about 40 meV per Y atom), rhombohedral Bi and rhombohedral Sb.", "Our list of phases has no other structure of this formula, so none was compared."], "structure": {"origin_choice": 2, "cell": {"a": 6.239, "c": 12.475}, "sites": [["Y", "8e", 0, 0.25, 0.1275], ["Bi", "4a", 0, 0.75, 0.125], ["Sb", "4b", 0, 0.25, 0.375]], "relaxed_in": "r²SCAN+rVV10", "before_relaxation": {"source": "a calculated one from the Alexandria database", "space_group": "I4_1/amd", "origin_choice": 2, "cell": {"a": 6.269, "c": 12.551}, "sites": [["Y", "8e", 0, 0.25, 0.1281], ["Bi", "4a", 0, 0.75, 0.125], ["Sb", "4b", 0, 0.25, 0.375]]}}, "values": {"formation_energy_eV_per_atom": -1.271, "energy_above_hull_meV_per_atom": 2, "cohesive_energy_eV_per_atom": 4.78, "band_gap_eV": 0.0, "states_at_fermi_level_per_eV_per_atom": 0.11, "unenhanced_sommerfeld_coefficient_mJ_per_K2_per_mol_of_atoms": 0.26, "density_g_per_cm3": 6.96, "volume_Å3_per_atom": 30.35, "magnetic_order": "none", "formation_energy_with_spin_orbit_eV_per_atom": -1.263, "band_gap_with_spin_orbit_eV": 0.0, "states_at_fermi_level_with_spin_orbit_per_eV_per_atom": 0.14, "dimensions_of_bonding": 3, "is_polar": false, "nearest_neighbours_Å": {"Y–Sb": 3.09, "Y–Bi": 3.12}, "neighbours": {"Y": "3 Sb (1 at 3.09 and 2 at 3.12 Å) and 3 Bi (2 at 3.12 and 1 at 3.15 Å)", "Bi": "6 Y (4 at 3.12 and 2 at 3.15 Å) [octahedron]", "Sb": "6 Y (2 at 3.09 and 4 at 3.12 Å) [octahedron]"}, "lowest_mixture_of_other_formulas": [{"formula": "Y5BiSb4", "space_group": "R-3m", "share_of_atoms": 0.625, "formation_energy_eV_per_atom": -1.352, "structure_is_by_analogy": true}, {"formula": "YBi", "space_group": "Fm-3m", "share_of_atoms": 0.375, "formation_energy_eV_per_atom": -1.141, "structure_is_from": "the Materials Project"}], "energy_above_that_mixture_meV_per_atom": 2}, "notes_on_the_results": {"notes": ["The relaxed crystal is itself among the listed phases, one from Alexandria.", "No lower state came from starting with parallel spins.", "Its electrons could fill whole bands, but these overlap the next by at least 0.93 eV."], "on_the_method": {"known_error": "On compounds with a large volume per atom in our tests, it missed measured formation enthalpies by 0.06 eV per atom and volumes by 1.7% on average. Its competing phases and elements may have used any of our builds. Put on one zero, their energies agreed within 0.13 meV per atom in nine of ten, but about one magnetic run in fifty ended in another state."}}, "run_times": {"relaxation_and_ground_state": ["The learned potential PET-MAD, first guess at the structure, which DFT may not use (8 atoms): 14 s on 4 vCPUs (AMD EPYC).", "r²SCAN+rVV10 single point, 5 runs (8 atoms): from 9 s (147 k-points, light settings) to 16 s (392 k-points) on 4 vCPUs (AMD EPYC), summing to 60 s.", "r²SCAN+rVV10 relaxation (8 atoms, 147 k-points, 4 steps): 7 s on 16 vCPUs (AMD EPYC).", "r²SCAN+rVV10 single point with band energies (8 atoms, 200 k-points, bands at 102 k-points): 10 s on 16 vCPUs (AMD EPYC).", "r²SCAN+rVV10 single point with density of states (8 atoms, 75 k-points, 600-point k-mesh for the density of states): 14 s on 4 vCPUs (AMD EPYC).", "r²SCAN+rVV10+SOC single point with density of states (8 atoms, 75 k-points, 600-point k-mesh for the density of states): 17 s on 16 vCPUs (AMD EPYC).", "Together these used 15 vCPU-minutes."]}}